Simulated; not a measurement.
{"formula": "Ba2YCu4O8", "space_group": "Cmmm", "property": "the elastic constants, and the bulk, shear and Young's moduli, in HSE06+D3", "method": {"name": "small strains in HSE06, starting from the crystal as relaxed in HSE06+D3", "program": "dft", "run_in": "HSE06+D3", "as_run": ["The DFT code strained the relaxed crystal in HSE06+D3. Its stresses aren't corrected for its coarse k-mesh, since we make no such correction for a magnetic insulator."], "by_quantity": ["bulk modulus: HSE06+D3, Hill's mean"], "in_general": "The crystal is relaxed in HSE06, with D3 dispersion if its ground state is in HSE06+D3 or has layers, chains or molecules, and strained slightly along each independent direction, in its magnetic order. Each cell's atoms are relaxed on a coarse k-mesh, and r²SCAN's change of stress on a fine one corrects for that, except in magnetic, correlated or nearly gapless insulators. The moduli are Hill's means at 0 K. The DFT code relaxes the crystal and each strained cell's atoms, and gives the stresses. Our own scripts combine them and fit the constants."}, "notes": ["The DFT code strained the relaxed crystal in HSE06+D3. Its stresses aren't corrected for its coarse k-mesh, since we make no such correction for a magnetic insulator."], "caution": "Some of these results are doubtful; see the notes after them.", "values": {"bulk_modulus_in_HSE06+D3_in_GPa": 124, "shear_modulus_in_HSE06+D3_in_GPa": 41, "Young's_modulus_in_HSE06+D3_in_GPa": 110}, "structure": {"cell": {"a": 3.831, "b": 27.019, "c": 3.813}, "sites": [["Ba", "4i", 0, 0.1324, 0], ["Y", "2a", 0, 0, 0], ["Cu", "4j", 0, 0.2871, 0.5], ["Cu", "4j", 0, 0.4405, 0.5], ["O", "4i", 0, 0.4477, 0], ["O", "4j", 0, 0.0523, 0.5], ["O", "4j", 0, 0.2184, 0.5], ["O", "4j", 0, 0.3536, 0.5]], "relaxed_in": "HSE06+D3", "starting_structure": "a measured one from the Crystallography Open Database"}, "notes_on_the_results": {"notes": ["Elastic constants in GPa (atoms relaxed under strains of about 1%, x along a and y in the plane of a and b, averaged over magnetic domains): C₁₁ = 300, C₁₂ = 73.1, C₁₃ = 110, C₂₂ = 172, C₂₃ = 52.9, C₃₃ = 225, C₄₄ = 4.8, C₅₅ = 90.2, C₆₆ = 62.7.", "A polycrystal, by Hill's mean: bulk modulus 124 GPa, shear modulus 40.7 GPa, Young's modulus 110 GPa, Poisson's ratio 0.35. The crystal is so anisotropic that the mean is only a rough guide, since Reuss's and Voigt's bounds put the shear modulus between 19.1 and 62.3 GPa."]}, "run_times": {"this_calculation": ["HSE06+D3 relaxation in a fixed cell for the elastic constants, 9 runs (30 atoms, 18 k-points, spin-polarised): from 2.1 min (4 steps) to 7.1 min (7 steps) on 16 vCPUs, summing to 35 min."]}}